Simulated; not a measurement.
{"formula": "ZnO", "space_group": "P6_3mc", "property": "a dopant's or impurity's charge states, levels and formation energy", "of": {"defect": "Ba on Zn's site"}, "series": ["Guests on Zn's site in ZnO (P6_3mc)", "Ba on Zn's site in different crystals"], "results": {"r²SCAN": {"method": {"name": "r²SCAN supercell at one k-point, searched from several starting structures in PBEsol, corrected for its size, and set against HSE06's band edges", "program": "VASP 6.6.1 for the supercells and the alignment of the band edges, and our DFT code for the host's permittivities, gap in HSE06 and competing phases, with our own scripts for the search, the relaxations and the size correction", "known_error": "As it's run here, against 16 measured levels of s and p elements on a site (12 in Si or Ge), this method was 0.09 eV off on average, or 7% of the gap (34% at worst), where guessing mid-gap is 31% off. That passed our mark. It gave no value for 2 more. The tests of the method as it's run here weren't blind: the calculation, and our rules for which values count, were refined after results on those cases had been seen, though nothing was fitted to them. Formation energies were checked only for 8 interstitial 3d metals in Si, and were 0.43 eV (16%) from measured ones on average, and mostly too low.", "formation_energies": "They are VASP's, and aren't shifted to our DFT code's, since no repeat in that code gave one. Only one of the host's elements is set by our DFT code's formation energy of the host. VASP's PAW files here are lighter, and on 247 binary compounds such files' formation energies differed from our DFT code's by 2% on average, but by up to 0.6 eV an ion in oxides."}, "values": {"stable_charges": null, "transition_levels": null, "formation_energy_with_fermi_level_at_valence_band_top_eV": null, "formation_energy_with_fermi_level_in_mid_gap_eV": null}}, "HSE06": {"method": {"name": "HSE06 supercell at one k-point, with the atoms relaxed from where r²SCAN left them after a search in PBEsol, and corrected for its size", "program": "Our DFT code, after the semilocal runs in VASP 6.6.1, with our own scripts for the search, the relaxations and the size correction", "known_error": "As it's run here, against 18 measured levels of s and p elements on a site (13 in Si or Ge), this method was 0.08 eV off on average, or 9% of the gap (36% at worst), and mostly too high, where guessing mid-gap is 32% off. That passed our mark. The tests of the method as it's run here weren't blind: the calculation, and our rules for which values count, were refined after results on those cases had been seen, though nothing was fitted to them."}, "values": {"stable_charges": null, "transition_levels": null}}, "DD-RSH-CAM": {"method": {"name": "DD-RSH-CAM supercell at one k-point, with the atoms relaxed from where r²SCAN left them after a search in PBEsol, and corrected for its size", "program": "Our DFT code, after the semilocal runs in VASP 6.6.1, with our own scripts for the search, the relaxations and the size correction", "known_error": "As it's run here, against 16 measured levels of s and p elements on a site (13 in Si or Ge), this method was 0.10 eV off on average, or 10% of the gap (42% at worst), and mostly too high, where guessing mid-gap is 31% off. That passed our mark. It gave no value for 2 more. The tests of the method as it's run here weren't blind: the calculation, and our rules for which values count, were refined after results on those cases had been seen, though nothing was fitted to them."}, "values": {"stable_charges": null, "transition_levels": null}}}, "agreement": "No functional gave this defect settled charges or levels, so there are none to compare.", "explaining_quantities": {"about": "These are for the first supercell, and the charges that came out stable, except those whose energy is only an estimate. Each functional relaxes from the last one's structure, and stops once it's predicted to gain under 8 meV more (16 in r²SCAN, after its first step), so distances may be a few hundredths of an Å off its own minimum, or still the last one's. One k-point can split bonds that should be equal, by as much as 6% for a soft centre in a narrow gap, and so a splitting of that size doesn't show a real distortion. A guest's move off its site may be false too. Orbitals are Kohn–Sham ones at the supercell's one k-point, which misses the band edges, and count from that functional's own valence-band top with no correction for the cell's charge, so they aren't transition levels. The nearest atoms needn't all be bonded.", "host_band_edges_on_r²SCAN's_structure_with_the_mean_potentials_aligned": {"r²SCAN": {"valence_band_top_eV": 0.0, "conduction_band_bottom_eV": 1.23}, "HSE06": {"valence_band_top_eV": -0.91, "conduction_band_bottom_eV": 1.63}}, "r²SCAN": {"moments_and_shares": "within VASP's atomic spheres", "nearest_atoms_of_the_replaced_atom_Å": {"O": [1.97, 1.97, 1.97, 1.98]}, "by_charge": {"0": {"is_settled": false, "nearest_atoms_Å": {"O": [2.42, 2.42, 2.42, 2.48]}, "guest_off_its_site_Å": 0.15, "largest_move_of_a_host_atom_Å": 0.65, "the_cell's_moment_μB": 0, "highest_filled_orbital": {"eV": -0.07, "percent_on_the_guest": 0}, "lowest_empty_orbital": {"eV": 2.21, "percent_on_the_guest": 0}}}}, "HSE06": {"moments_and_shares": "Hirshfeld's and Voronoi's, in our DFT code", "nearest_atoms_of_the_replaced_atom_Å": {"O": [1.97, 1.97, 1.97, 1.98]}, "by_charge": {"0": {"is_settled": false, "nearest_atoms_Å": {"O": [2.4, 2.4, 2.4, 2.45]}, "guest_off_its_site_Å": 0.15, "largest_move_of_a_host_atom_Å": 0.62, "the_cell's_moment_μB": 0, "highest_filled_orbital": {"eV": -0.09, "percent_on_the_guest": 1}, "lowest_empty_orbital": {"eV": 3.49, "percent_on_the_guest": 1}}}}, "DD-RSH-CAM": {"moments_and_shares": "Hirshfeld's and Voronoi's, in our DFT code", "nearest_atoms_of_the_replaced_atom_Å": {"O": [1.97, 1.97, 1.97, 1.98]}, "by_charge": {"+2": {"is_settled": false, "nearest_atoms_Å": {"O": [2.37, 2.41, 2.43, 2.5], "Zn": [2.92]}, "guest_off_its_site_Å": 0.82, "largest_move_of_a_host_atom_Å": 1.27, "the_cell's_moment_μB": 0, "highest_filled_orbital": {"eV": -0.16, "percent_on_the_guest": 0}, "lowest_empty_orbital": {"eV": 4.57, "percent_on_the_guest": 2}}, "0": {"is_settled": false, "nearest_atoms_Å": {"O": [2.37, 2.38, 2.38, 2.45]}, "guest_off_its_site_Å": 0.12, "largest_move_of_a_host_atom_Å": 0.59, "the_cell's_moment_μB": 0, "highest_filled_orbital": {"eV": -0.1, "percent_on_the_guest": 2}, "lowest_empty_orbital": {"eV": 4.91, "percent_on_the_guest": 1}}}}}, "structure": {"host": {"relaxed_in": "r²SCAN", "relaxed_by": "our DFT code", "cell": {"a": 3.235, "c": 5.212}, "sites": [["Zn", "2b", "1/3", "2/3", 0], ["O", "2b", "1/3", "2/3", 0.3796]], "starting_structure": "a measured one from the Crystallography Open Database"}, "defect_in_r²SCAN": {"supercell_vectors_Å": [[9.706, 0.0, 0.0], [4.853, 8.406, 0.0], [0.0, 0.0, 10.423]], "the_16_nearest_atoms_from_the_guest_by_charge_Å": {"0, not settled": [["O", -1.92, -1.12, -0.95], ["O", 1.93, -1.12, -0.95], ["O", 0.01, 2.23, -0.96], ["O", 0.0, -0.02, 2.48], ["Zn", 0.0, 1.93, 2.64], ["Zn", 1.68, -1.0, 2.64], ["Zn", -1.62, 2.86, -0.16], ["Zn", -1.69, -1.0, 2.64], ["Zn", -3.29, -0.02, -0.15], ["Zn", 1.65, 2.85, -0.15], ["Zn", -1.64, -2.85, -0.15], ["Zn", 3.3, -0.02, -0.15], ["Zn", 1.67, -2.85, -0.15], ["O", 0.01, -0.02, -3.34], ["Zn", 0.01, 1.9, -2.88], ["Zn", -1.66, -0.98, -2.87]]}}}, "notes": {"on all the methods": ["Charges from +2 to −2 were calculated, in a supercell of 72 atoms whose images lie 9.7 Å apart. There, at one mean-value k-point, away from Γ, VASP relaxed 19 defect structures with PBEsol, and then, with r²SCAN, the best at each charge that the defect held. A relaxation stops, often at its first step in the second functional, once it is predicted to gain under 4 meV more in the first or 8 meV in the second (16 after its first step), and that gain is counted. One that runs out of steps may have up to 50 meV left. The size correction (after Kumagai and Oba) uses a static permittivity of 8.8 to 9.7 by axis.", "An electron that might trap itself beside it wasn't sought.", "Only the nearest neighbours are listed, so longer bonds may be left out.", "Every value leaves out spin–orbit coupling, which in r²SCAN narrows the host's gap by 0.02 eV (2%).", "The host was relaxed with its symmetry kept. On a coarser k-mesh that both codes took, VASP's gap with the supercell's PAW files differs from our DFT code's in HSE06 by −0.058 eV (−2.3%), and in DD-RSH-CAM by −0.083 eV (−2.1%). The conduction-band bottom is set by our DFT code's gap, so depths below it from VASP's cells would change by as much against VASP's own.", "DD-RSH-CAM's share of exact exchange comes from the electronic permittivity in r²SCAN, and wasn't made self-consistent. Fitted to the screening in the random-phase approximation on r²SCAN's bands, its inverse range is 1.40 Å⁻¹.", "The search can miss a lower structure. In the quickest 59 settled defects of a random sample, twelve further random starting structures at each charge that they held lowered the least energy at some Fermi level by over 0.1 eV in 8, in r²SCAN's first supercell, and by up to 1.3 eV (26% of that gap). This record's search had no such random structures.", "To scale any error here, 0.1 eV is 3.9% of this crystal's gap in HSE06. The tests and other runs of ours that the methods' notes cite mostly used earlier builds of the programs."], "on r²SCAN": ["The band edges are HSE06's, by our DFT code, 2.5 eV apart, with the top placed by VASP. Aligned by the mean electrostatic potential, HSE06's valence-band top lies 0.92 eV below r²SCAN's, and its conduction-band bottom 0.40 eV above r²SCAN's, whose gap is 1.23 eV with the supercell's settings. Unless it is said below, a deep level stays put while those edges move, so its depth changes by that edge's shift.", "The defect's levels aren't settled, since the search for a trapped hole found, as its lowest, one that has at most a quarter of its orbital on any one atom, and whose depth this method can't give.", "What follows is what came out all the same, and none of it is settled. The states that are counted give no level in the gap.", "At a charge of 0, it has 4 O at 2.42 to 2.48 Å, where Zn had 4 O at 1.97 Å.", "Formation energy, not settled: 1.79 eV with the Fermi level in mid-gap (1.79 eV at the valence-band top and 1.79 eV at the conduction-band bottom), under the conditions of growth that favour the defect most, with chemical potentials, counted from the elements at 0 K, of −4.66 eV for Ba and −2.18 eV for Zn, in equilibrium with solid BaZnO₂ from the Materials Project.", "These further numbers aren't settled. At a charge of +1 the search for a trapped hole found one that is bound by 0.19 eV, but only 20% of it lies on its leading atom. The distortion that traps the hole costs 0.42 eV, so that its light would peak at 1.93 eV.", "The chemical potentials rest on energies at 0 K in r²SCAN, by our DFT code, of the elements, the host and any competing phases, each relaxed within its symmetry and searched for lower magnetic states in small cells. Those phases were picked from lists of known and predicted crystals by earlier calculations and learned potentials' estimates, so one may have been missed. Unmeasured cells that seem to be only the host with a little of the guest weren't counted.", "The formation energy depends only on the difference between the two chemical potentials, and other pairs may give the same."], "on HSE06": ["The defect's levels aren't settled, since the search for a trapped hole found, as its lowest, one that has at most a quarter of its orbital on any one atom, and whose depth this method can't give. What follows is what came out all the same, and none of it is settled.", "Our DFT code then relaxed the perfect cell and two of the defect's structures in HSE06, on the same lattice. The perfect cell's atoms moved by up to 0.01 Å, which gained 0.00 eV, and the defect's structures were given the same moves beforehand. The valence-band top and the gap of 2.54 eV are HSE06's by our DFT code for the crystal's own cell, whose atoms were relaxed likewise, but on a k-mesh and with its symmetry kept. That hardly changed the gap.", "At each structure's end our DFT code searched for a lower electronic state, with the net spin free. The atoms were held in that search, so it can miss a state that is lower only once they have moved. For the states that count it found none more than 0.03 eV lower.", "The states that are counted give no level in the gap.", "Counting from the valence-band top, the study from r²SCAN's energies, in the same gap, has no level in the gap.", "At a charge of 0, it has 4 O at 2.40 to 2.45 Å, where Zn had 4 O at 1.97 Å.", "The defect's own relaxation in HSE06 gained 0.07 eV at +2 and 0.03 eV at 0."], "on DD-RSH-CAM": ["The defect's levels aren't settled, since the search for a trapped hole found, as its lowest, one that has at most a quarter of its orbital on any one atom, and whose depth this method can't give. What follows is what came out all the same, and none of it is settled.", "Our DFT code then relaxed the perfect cell and two of the defect's structures in DD-RSH-CAM, on the same lattice. The perfect cell's atoms moved by up to 0.01 Å, which gained 0.01 eV, and the defect's structures were given the same moves beforehand. The valence-band top and the gap of 3.94 eV are DD-RSH-CAM's by our DFT code for the crystal's own cell, whose atoms were relaxed likewise, but on a k-mesh and with its symmetry kept. That hardly changed the gap. DD-RSH-CAM's share of exact exchange falls from 100% at short range to 23% at long range, which is the inverse of the crystal's electronic permittivity, and is half way between at 0.3 Å.", "At each structure's end our DFT code searched for a lower electronic state, with the net spin free. The atoms were held in that search, so it can miss a state that is lower only once they have moved. For the states that count it found none more than 0.03 eV lower.", "As the Fermi level rises through the gap, the defect's charge goes from +2 to 0. (+2/0) lies 0.22 eV above the valence-band top and 3.72 eV below the conduction-band bottom. It takes more than one electron at once, and there the charge +1 lies at most 0.22 eV higher (which is what a free hole adds to the charge of 0), so the size of any negative U isn't known.", "Counting from the valence-band top, the study from r²SCAN's energies, in HSE06's gap of 2.5 eV, has no level in the gap.", "At a charge of 0, it has 4 O at 2.37 to 2.45 Å, where Zn had 4 O at 1.97 Å. At a charge of +2, it has 4 O at 2.37 to 2.50 Å, where Zn had 4 O at 1.97 Å, and lies 0.8 Å off the site, and one O atom has moved 1.3 Å off its site, and two O have formed a bond of 1.45 Å.", "The defect's own relaxation in DD-RSH-CAM gained 0.14 eV at +2 and 0.05 eV at 0.", "That near the valence-band top, and at so high a charge, (+2/0) may not lie in the gap at all, given the error of the correction for the cell's size.", "This Ba has no valence electron left to give once the defect's charge is 0, so at +2 the further holes are on the host's atoms."]}, "run_times": ["HSE06 single point, with a search for lower states, in our DFT code (72 atoms): 217 s on 8 vCPUs (AMD EPYC).", "HSE06 relaxation, with a search for lower states, in our DFT code (72 atoms): 137 s on 8 vCPUs (AMD EPYC).", "HSE06 band edges of the host in our DFT code (4 atoms): 7 s on 16 vCPUs (AMD EPYC).", "HSE06 relaxation of the host's own cell in our DFT code (4 atoms): 24 s on 8 vCPUs (Intel Xeon).", "HSE06 band edges of the host in our DFT code (4 atoms): 31 s on 8 vCPUs (Intel Xeon).", "HSE06 relaxation, with a search for lower states, in our DFT code (72 atoms): 17 s on one H200.", "HSE06 relaxation, with a search for lower states, in our DFT code (72 atoms): 24 s on one H100.", "DD-RSH-CAM single point, with a search for lower states, in our DFT code (72 atoms): 311 s on 8 vCPUs (AMD EPYC).", "DD-RSH-CAM relaxation, with a search for lower states, in our DFT code (72 atoms): 222 s on 8 vCPUs (AMD EPYC).", "DD-RSH-CAM band edges of the host in our DFT code (4 atoms): 9 s on 16 vCPUs (AMD EPYC).", "DD-RSH-CAM relaxation of the host's own cell in our DFT code (4 atoms): 46 s on 8 vCPUs (Intel Xeon).", "DD-RSH-CAM band edges of the host in our DFT code (4 atoms): 44 s on 8 vCPUs (Intel Xeon).", "DD-RSH-CAM relaxation, with a search for lower states, in our DFT code (72 atoms): 27 s on one H200.", "DD-RSH-CAM relaxation, with a search for lower states, in our DFT code (72 atoms): 27 s on one H100."]}